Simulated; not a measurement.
{"formula": "Hf5Ga3", "space_group": "P6_3/mcm", "property": "core-level shift in X-ray photoemission", "of": {"line": "Ga 2p", "reference": "gallium, in space group 64"}, "method": {"name": "r²SCAN without spin–orbit coupling, with a core electron lifted to the Fermi level on one atom in a supercell of 96 atoms, and the valence electrons relaxed (ΔSCF). Our own script subtracts the reference crystal's result", "program": "VASP 6.6.1", "known_error": "Our only tests on magnets were ten lines of Fe, Co, Ni, NiO, Co₃Sn₂S₂, CuBi₂O₄ and VN (to which r²SCAN gives moments), of which divalent Cu's lay 1.5 eV below the measured one, and the others from 0.7 below to 0.4 above, while in ionic oxides without moments most lines were about 1 eV too high."}, "notes": ["A positive shift is a higher binding energy than the reference's. The initial-state part is from the level's depth in the ground state, and the screening part is positive where the hole is screened less well than in the reference. Satellites, vibrations and surfaces are left out.", "The level's depth is from the crystal's own cell, and the screening part from two runs of the supercell with the same settings, with the hole and without. There the hole's atom is a species of its own, and the others may have softer PAW files.", "The reference was calculated at its measured structure."], "caution": "The crystal's structure or ground state is in some doubt; see the notes after the results.", "values": {"binding_energy_from_the_fermi_level_eV": 1115.31, "binding_energy_shift_eV": -1.09, "initial_state_part_eV": -0.98, "screening_part_eV": -0.11, "counted_from": "the Fermi level", "reference_counted_from": "the Fermi level"}, "structure": {"cell": {"a": 7.961, "c": 5.678}, "sites": [["Hf", "4d", "1/3", "2/3", 0], ["Hf", "6g", 0.2427, 0, 0.25], ["Ga", "6g", 0.6075, 0, 0.25]], "relaxed_in": "r²SCAN", "starting_structure": "a measured one from the Crystallography Open Database"}, "ground_state": {"method": "r²SCAN", "program": "our DFT code", "energy_above_hull_meV_per_atom": 0, "magnetic_order": "ferromagnetic", "kind_of_order_is_decided_in_this_method": false}, "notes_on_the_results": {"notes": ["The spins were started in the crystal's ferromagnetic order. The reference, gallium, is calculated with no moments allowed, so any shift includes what the moments themselves do.", "The remaining notes are on the crystal's structure and ground state.", "Learned potentials relaxed some other structures of this formula and put them higher, and DFT didn't calculate them, so one may still be lower.", "The magnetic order is undecided, since the lowest states are too close to rank with confidence. DFT often gives a metal weak moments that the real one lacks, so this one's may not be real.", "The moments vanish in a run with spin–orbit coupling, so the magnetic order that is given may exist only without it."]}, "run_times": {"this_property": ["VASP, r²SCAN ground state with its core levels, 2 runs: 2.0 min (4 atoms, 2,700 k-points) and 11 min (16 atoms, 441 k-points, spin-polarised) on 16 vCPUs (AMD EPYC).", "VASP, r²SCAN ΔSCF core-level binding energy from a ground state and a core-hole run, 2 runs: 2.7 min (32 atoms, 36 k-points) and 63 min (96 atoms, 3×3×3 k-mesh, spin-polarised) on 16 vCPUs.", "Together these used 21 vCPU-hours.", "Its runs, timed or not, include those on its reference."]}}